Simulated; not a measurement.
{"formula": "Co10Ge3O16", "space_group": "R-3m", "property": "a calculation that gave no result", "of": {"calculation": "the electrons' response", "settings": {"functional": "hse06"}}, "method": {"name": "the electrons' response in HSE06, for the crystal as relaxed in r²SCAN+U (U = 2.3 eV on Co)", "program": "dft"}, "notes": ["The remaining notes are on the crystal's structure and ground state.", "In our tests on oxides, the gap in r²SCAN with a U missed measured ones by 0.5 eV on average, and was about as often too wide as too narrow.", "r²SCAN+U can choose the wrong magnetic order, or give one to a crystal that really has none."], "structure": {"cell": {"a": 5.961, "c": 28.994}, "sites": [["Co", "3a", 0, 0, 0], ["Co", "9d", 0.5, 0, 0.5], ["Co", "18h", 0.1633, 0.8367, 0.5853], ["Ge", "3b", 0, 0, 0.5], ["Ge", "6c", 0, 0, 0.311], ["O", "6c", 0, 0, 0.1236], ["O", "6c", 0, 0, 0.3727], ["O", "18h", 0.1496, 0.8504, 0.4622], ["O", "18h", 0.1639, 0.8361, 0.7079]], "relaxed_in": "r²SCAN+U (U = 2.3 eV on Co)", "starting_structure": "a measured one from the Crystallography Open Database"}, "ground_state": {"method": "r²SCAN+U", "program": "dft", "energy_above_hull_meV_per_atom": 0, "magnetic_order": "ferrimagnetic"}, "notes_on_the_results": {"notes": ["The electrons, or their response, did not reach self-consistency."]}, "run_times": {"this_calculation": ["HSE06 single point (29 atoms, 18 k-points, spin-polarised): 27 min on 16 vCPUs (AMD EPYC).", "HSE06 DFPT permittivity and Born charges with their ground state, stopped by an error, 2 runs (29 atoms, 18 k-points, spin-polarised): 25 to 32 min each on 32 vCPUs (AMD EPYC).", "Together these used 38 vCPU-hours."]}}